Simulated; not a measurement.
{"film": "amorphous In–Ga–Zn oxide (In:Ga:Zn = 1:1:2)", "defect": "an oxygen vacancy", "method": "Plane-wave PAW DFT in VASP 6.6.1, with the potentials In_d, Ga_d_GW, Zn, O and H, at 450 eV, in a periodic amorphous cell of about 72 metal atoms, made self-consistent at the one k-point (¼, ¼, ¼). Each run begins with a rough one in PBEsol, which in a charged cell gives a BRMIX warning, as it starts from neutral atoms. Every run is a single point at a structure that r²SCAN relaxed in our DFT code, in a cell that a learned potential had quenched. A defect's structure is a minimum from a search about one site. It needn't be the lowest there, nor its charge the stable one. The cell has one defect for about 100 O, and a uniform background cancels any charge. Its O are matched to the perfect film's by the least movement, which also names any vacant site, and a distance from the defect is from the nearest of that site and its H. r²SCAN and LAK are meta-GGAs, and HSE06 is a screened hybrid. A shift is a core electron's binding energy, as XPS sees it, less its element's mean in the perfect cell. An initial-state shift has no hole, and is that of the depth of r²SCAN's 1s level, for the metals too. A shift with the hole comes from the cost in total energy of taking an electron from one atom's O 1s, In 3d, Ga 2p or Zn 2p shell and out of the cell, while the valence electrons relax, without spin, and the atoms and the other core electrons are held. That cost less the 1s level's depth is set against its mean over eight O, or two atoms of that metal, drawn at random from the perfect cell, and the difference is added to the initial-state shift. A defect's cell is aligned with the perfect one on the levels of the half of the atoms that lie furthest from the defect. The atoms described are any hydroxyl's O, the nearest metal to any H on metal and, where electrons are trapped, the nearby metal or pair of metals whose spheres gain most s electrons in r²SCAN. Beside an H, those must also match the metals that hold the electrons in our DFT code. If that leaves no O or no metal, the most changed one is added, which is that within 4 Å whose 1s level the defect moves most, up or down. In, Ga and Zn count as bonded to O within 2.65, 2.35 and 2.5 Å, and to H within 2.45, 2.2 and 2.25, and H to O within 1.3.", "film's_making": "The film is modelled by 8 cubic, periodic and stoichiometric cells of 162 atoms, with no surface and no hydrogen of their own. A learned potential cooled each from a melt, at 30 K/ps from 1,900 to 700 K, at no pressure. Most compositions were cooled more slowly, but those like this one then tend to crystallise. r²SCAN relaxed the cells to zero pressure, though a cube keeps a shear stress of about 1 GPa, and aged them: it put a vacancy (neutral, and +2) or a proton at each O, or a hydride beside each metal atom, relaxed, undid that and relaxed again, and kept any form that was over 0.04 eV lower with no O–O or metal–metal bond. A wider search can still find lower ones. A sputtered or ALD film isn't made so, and its structure may differ.", "known_errors": "An initial-state shift can have the wrong sign beside a defect: in our first 450 or so defects, r²SCAN's hole added 0.4 to 1.0 eV at a hydroxyl, and took 0.3 to 1.0 eV from a metal with trapped electrons, 0.2 ± 0.1 from a hydride's metal and 0.1 ± 0.2 from an O beside a vacancy. Beside a charged defect that was alone, with no free carriers, the shifts would be roughly 0.2 eV higher for each positive charge and lower for each negative one, which can be 100% of them, and that isn't added. The few drawn atoms leave the zero of the shifts with a hole unsure by about 0.04 eV, or 8% of a shift of 0.5 eV. In five defects' cells, a cutoff of 600 eV or four k-points moved r²SCAN's shifts by at most 0.01 eV, or 2% of their mean size. Between gases, such shifts were within about 5% of those of PySCF with all electrons, though each metal had only two or three gases. No larger cell was tried, and no second code has repeated a film.", "lab_check": "Against hydroxyls' measured O 1s shifts in eight crystalline hydroxides and oxyhydroxides, r²SCAN's were 14% (0.16 eV) off on average, mostly too small, which passes our bar of 25%. LAK's and HSE06's were 12% off. In amorphous InGaZnO₄, ZnGa₂O₄ and ZnAl₂O₄, seven separations of O 1s from a metal's line, less the same in that metal's own oxide, were 92% (0.23 eV) off in r²SCAN, which misses that bar, though the sources themselves scatter by 0.1 to 0.3 eV. The shifts of metal–metal bonds in GaSe and InSe had the right sign and were 33% too small, but are too few for a test. No shift at a vacancy or a hydride was checked.", "series": "XPS shifts: oxygen vacancies in amorphous In–Ga–Zn oxide (In:Ga:Zn = 1:1:2)", "cell": {"name": "cell 2, site 103", "atoms_with_no_defect": "In18 Ga18 Zn36 O90", "side_Å": 12.79, "film's_density_g/cm³": 5.67}, "charge": "0", "metals_about_the_vacant_site_in_the_perfect_film": "InGaZn2", "atoms_within_4_Å_of_the_defect_or_described_below,_by_their_numbers_in_this_cell,_xyz_in_Å": "the vacant site: 0.00 0.00 0.00; Zn 53: -1.24 1.30 0.21; Ga 33: -1.02 -0.60 1.74; In 16: 1.80 1.67 -0.07; Zn 39: 0.85 -0.60 -2.39; O 140: -2.59 0.43 -0.98; Zn 52: 1.83 -1.42 1.76; O 85: 2.48 0.48 1.49; O 73: 2.28 0.54 -1.79; O 86: 0.21 2.83 0.94; O 98: 0.13 -1.80 2.54; O 88: 0.74 2.60 -1.66; O 82: 0.17 -2.33 -2.15; O 150: -2.38 -1.86 1.05; O 104: 2.13 -2.69 0.31; O 120: -2.01 3.02 -0.82; O 109: -1.76 0.22 3.27; Ga 22: 1.10 -3.44 -1.03; O 87: 0.30 0.62 -3.81; In 9: -3.72 -1.17 -0.47", "about_this_form": ["In r²SCAN this form's highest filled level lies 0.3 to 0.7 eV under the conduction edge. "], "atoms": [{"line": "O 1s of atom 73", "is": "the most changed O within 4 Å", "neighbours_(and_how_many_O_each_metal_has)": "Zn at 1.92 Å (4 O), Zn at 1.97 Å (6 O), In at 2.12 Å (5 O), Ga at 2.17 Å (6 O)", "from_the_defect_Å": 2.95, "in_the_perfect_film": "Zn at 1.92 Å (5 O), Ga at 2.06 Å (6 O), Zn at 2.08 Å (4 O), In at 2.12 Å (6 O)", "moved_from_there_Å": 0.05, "initial-state_shift_in_r²SCAN_eV": -0.26, "of_which_the_change_from_the_perfect_film_eV": 0.46, "shift_with_the_hole_eV": {"r²SCAN": -0.4, "LAK": -0.43, "HSE06": -0.44}}, {"line": "Zn 2p of atom 53", "is": "a metal with a share of the trapped electrons", "neighbours": "O at 2.01, 2.15 and 2.22 Å; nearest metal Ga at 2.45 Å", "from_the_defect_Å": 1.81, "in_the_perfect_film": "O at 2.03, 2.06, 2.07, 2.09 and 2.09 Å; nearest metal Ga at 2.69 Å", "moved_from_there_Å": 0.28, "s_electrons_gained_in_r²SCAN": 0.11, "initial-state_shift_in_r²SCAN_eV": 0.84, "of_which_the_change_from_the_perfect_film_eV": 1.03, "shift_with_the_hole_eV": {"r²SCAN": 0.28, "LAK": 0.3, "HSE06": 0.23}}, {"line": "Ga 2p of atom 33", "is": "a metal with a share of the trapped electrons", "neighbours": "O at 1.84, 1.89 and 1.98 Å; nearest metal Zn at 2.45 Å", "from_the_defect_Å": 2.1, "in_the_perfect_film": "O at 1.80, 1.84, 1.88 and 1.89 Å; nearest metal Zn at 2.69 Å", "moved_from_there_Å": 0.49, "s_electrons_gained_in_r²SCAN": 0.11, "initial-state_shift_in_r²SCAN_eV": -0.2, "of_which_the_change_from_the_perfect_film_eV": -0.21, "shift_with_the_hole_eV": {"r²SCAN": -0.78, "LAK": -0.8, "HSE06": -0.85}}], "other_atoms_within_4_Å": {"columns": "the atom (and its neighbours), its distance from the defect in Å, its initial-state shift in r²SCAN, and the change in that from the perfect film, in eV", "rows": ["In 16 (5 O, was 6 O) 2.45 -0.08 0.30", "Zn 39 (4 O) 2.61 0.30 0.67", "O 140 (InGaZn) 2.81 -0.50 0.07", "Zn 52 (4 O) 2.91 -0.21 -0.06", "O 85 (InGaZn2) 2.93 0.02 -0.06", "O 86 (In2GaZn) 2.99 0.12 0.06", "O 98 (GaZn2) 3.11 -0.41 -0.21", "O 88 (In2Ga) 3.17 -0.77 0.30", "O 82 (InGaZn) 3.18 0.02 0.22", "O 150 (InGa2) 3.20 0.33 -0.46", "O 104 (Ga2Zn) 3.44 0.30 0.06", "O 120 (In2GaZn) 3.72 0.21 0.01", "O 109 (Ga2Zn) 3.72 -0.32 -0.17", "Ga 22 (4 O) 3.76 -0.01 0.07", "O 87 (InGaZn2) 3.87 -0.47 0.06", "In 9 (5 O) 3.93 0.12 -0.04"]}, "initial-state_shifts_in_r²SCAN_of_the_cell's_89_O": {"mean_change_from_the_perfect_film_of_the_12_within_4_Å_eV": 0.03, "greatest_eV": {"here": 0.94, "at_the_same_sites_in_the_perfect_film": 0.83}, "number_over_+0.8_eV": {"here": 3, "at_the_same_sites_in_the_perfect_film": 2}}, "mean_seconds_for_one_hole_on_16_vCPUs,_with_the_last_two_starting_from_r²SCAN's_orbitals": {"the start in PBEsol": 253, "r²SCAN": 407, "LAK": 409, "HSE06": 2427}, "run_times": ["r²SCAN ground state, with core levels and field gradients, in VASP, 2 runs (161 to 162 atoms): 608 to 732 s each on 16 vCPUs (AMD EPYC).", "single points with a core hole in r²SCAN, then LAK, then HSE06, in VASP, 3 runs (161 atoms): 2,654 to 4,015 s each on 16 vCPUs (AMD EPYC, Intel Xeon).", "LAK ground state, with core levels and field gradients, in VASP (161 atoms): 581 s on 16 vCPUs (Intel Xeon).", "HSE06 ground state, with core levels and field gradients, in VASP (161 atoms): 3,990 s on 16 vCPUs (AMD EPYC)."]}